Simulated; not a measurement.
{"formula": "Ti2RhAu", "space_group": "P4/mmm", "property": "optical response and colour of a metal", "method": {"name": "r²SCAN", "program": "dft", "known_error": "In our tests on 21 metals, its reflectance near 633 nm missed the measured one by 4 percentage points in the median, but by 19 to 28 in copper, TiN and AuAl₂, and in an earlier test by 38 in VN."}, "notes": ["The spectrum is that of independent particles, without local fields or spin–orbit coupling. The free electrons' damping isn't calculated, but taken as 0.1 eV. The transitions between bands are smeared by 0.1 eV, and their lifetimes, which would smooth peaks and dips, are left out.", "A reflectance is a flat surface's at normal incidence, and the colour is that of its mirror reflection in daylight. They and ε are means over polarisations. The film is free-standing and has that mean ε, and the sunlight is AM1.5G. The sphere is far smaller than the wavelength, and a value for a range is a mean over photon energy. The dip is the lowest clear local minimum from 390 to 750 nm, and its place is only rough.", "r²SCAN puts the filled d bands of Au too high, so any transitions from them begin too low, in a true metal by some tenths of an eV. These are the figures of the magnetic order that is given, and can change much with that order. The plasma energy and colour can be far off if the moments are false.", "The lowest plasmon is taken as the first energy at which ε₁ rises through zero with an ε₂ under 2, or under 5 if that zero is sharp. The strongest peak of energy loss can lie far higher. Over 8 eV ε₁ often grazes zero, so the plasmon can be many eV wide, and another zero could have counted. Its energy hasn't been tested against measurement.", "The remaining notes are on the crystal's structure and ground state.", "r²SCAN can give a metal moments that are too large, or that the real one lacks, and can choose the wrong order."], "values": {"unscreened_plasma_energy_of_free_electrons_eV": 4.83, "least_unscreened_plasma_energy_over_polarisations_eV": 4.45, "polarisation_of_plasmon_and_onset": "along c", "lowest_plasmon_eV": 12.55, "interband_onset_eV": null, "reflectance_percent": {"450 nm": 50, "550 nm": 52, "633 nm": 56, "650 nm": 57}, "permittivity_at_633_nm": {"ε1": -3.7, "ε2": 19}, "dip_in_reflectance": {"wavelength_nm": 390, "reflectance_percent": 49}, "interband_ε2": {"0.5 eV": 57, "0.75 eV": 40, "1 eV": 44, "1.25 eV": 38, "1.5 eV": 30, "2 eV": 18, "3 eV": 15, "5 eV": 9.0}, "plasmonic_quality_−ε1/ε2_at_633_nm": 0.2, "colour_CIELAB": {"L*": 78, "a*": 2, "b*": 3, "C*": 4}, "sunlight_absorbed_by_an_opaque_piece_percent": 38, "daylight_through_a_10_nm_film_percent": 25, "width_of_hyperbolic_range_eV": 0.0, "absorption_of_a_small_sphere_in_water_um2_per_um3": {"400 to 700 nm": 15, "700 to 1350 nm": 4.7}, "mean_interband_ε2_from_800_to_2500_nm": 40}, "structure": {"cell": {"a": 4.013, "c": 3.872}, "sites": [["Ti", "2e", 0, 0.5, 0.5], ["Rh", "1a", 0, 0, 0], ["Au", "1c", 0.5, 0.5, 0]], "relaxed_in": "r²SCAN", "starting_structure": "a calculated one from the Alexandria database"}, "ground_state": {"method": "r²SCAN", "program": "dft", "energy_above_hull_meV_per_atom": 68, "magnetic_order": "antiferromagnetic"}, "notes_on_the_results": {"notes": ["The free electrons' plasma energy is 4.83 eV (4.5 across c and 5.5 along c). The plasmon is given for light polarised along c, where the crystal conducts best. That polarisation's ε₁ first rises through zero at 2.13 eV, but with an ε₂ of 13 that is too damped to count as a plasmon. The lowest zero that is sharp, or has little loss, is the plasmon at 12.55 eV.", "For light polarised along c, the ε₂ of the transitions between bands is already over 1 at 0.3 eV, the lowest energy that is looked at, so no onset is given. A clear window, in which it stays under 1 just above the plasmon, is looked for only where the plasmon lies under 5 eV.", "At 633 nm, depending on the polarisation, it reflects 59% across c and 50% along c, a contrast of 9 points.", "The absorption of a small sphere of it in water has no strong, clear peak between 0.5 and 5 eV, but rises to 59 μm² per μm³ by 5 eV. The sphere's plasmon needs ε₁ near −3.5 and a small ε₂.", "From 2.14 eV to 4.28 eV, ε₁ is negative for one polarisation and positive for another, and that is the widest of several such stretches. But to count as hyperbolic it has to be larger in size than ε₂ in both, and no such range is 0.05 eV wide. Within that stretch it comes nearest at 3.76 eV, where ε is −5.5 + 16i across c and 3.4 + 13i along c."]}, "run_times": {"this_property": ["r²SCAN single point with independent-particle optics (8 atoms, 1,728 k-points, 131 bands, k·p interpolation between the k-points, spin-polarised): 2.7 min on 16 vCPUs (Intel Xeon)."]}}